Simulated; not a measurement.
{"material": "amorphous Co₈₀P₂₀", "nominal_atomic_percent": {"Co": 80, "P": 20}, "how_its_cells_were_made": "The learned potential PET-OMat-S 1.0 cooled 4 melts of about 100 atoms (starting temperature 1500 to 1600 K) at 17 to 18 K/ps, with its pressure corrected to DFT's, to 45% of their starting temperature, and then to 300 K in a few ps. VASP, in r²SCAN at one k-point, with collinear spin from a ferromagnetic start, then relaxed each glass's atoms and volume at 0 K. So fast a quench leaves more disorder than a real glass has, and the composition may really crystallise or unmix.", "cell": "Number 2 of 4. One cell's values scatter about the glass's.", "atoms_in_the_cell": {"Co": 80, "P": 20}, "structure": {"method": "A learned potential's quench, relaxed in r²SCAN by VASP.", "cubic_cell_side_angstrom": 10.289, "positions_angstrom": {"Co": [[2.85, 6.99, 5.57], [4.95, 0.26, 4.77], [4.25, 7.19, 2.05], [3.88, 5.06, 3.53], [5.96, 8.64, 0.78], [2.15, 3.31, 2.56], [7.7, 10.27, 1.72], [5.93, 3.64, 2.04], [8.58, 6.23, 3.92], [4.21, 3.18, 5.87], [7.25, 4.07, 10.06], [1.1, 3.1, 8.22], [1.89, 8.59, 0.96], [8.96, 2.5, 9.18], [0.01, 0.28, 5.16], [6.4, 2.27, 5.86], [8.02, 5.18, 1.66], [6.72, 1.48, 10.07], [2.69, 9.73, 9.11], [7.59, 10.29, 5.25], [7.37, 7.59, 2.25], [7.96, 5.6, 8.4], [7.66, 1.04, 7.67], [1.95, 5.23, 9.18], [9.59, 9.97, 7.74], [5.4, 0.68, 1.84], [5.09, 8.23, 6.52], [7.93, 6.9, 0.04], [9.78, 4.58, 5.0], [3.62, 4.96, 1.15], [3.85, 7.5, 9.99], [1.04, 5.62, 6.61], [4.26, 1.16, 10.07], [8.95, 8.94, 3.56], [6.73, 1.69, 3.5], [2.25, 0.88, 1.28], [8.0, 3.8, 3.57], [7.46, 8.68, 7.29], [4.23, 2.22, 3.57], [9.41, 4.04, 7.24], [3.81, 6.41, 7.72], [5.08, 3.42, 9.99], [10.19, 4.81, 2.49], [1.51, 0.67, 7.08], [8.25, 2.52, 1.51], [1.66, 7.44, 8.62], [9.0, 6.59, 6.37], [1.85, 6.39, 2.31], [7.41, 4.7, 5.75], [1.68, 4.84, 4.35], [7.1, 7.7, 4.93], [10.25, 2.61, 3.46], [2.48, 2.97, 10.23], [1.17, 2.83, 5.65], [3.62, 9.69, 2.89], [10.19, 0.52, 1.9], [1.79, 1.07, 3.54], [5.72, 4.6, 7.73], [2.5, 9.5, 5.16], [3.86, 0.19, 7.03], [5.25, 2.03, 7.99], [0.84, 8.36, 6.53], [3.5, 3.79, 8.11], [7.7, 9.34, 9.61], [9.38, 7.79, 8.67], [0.28, 6.61, 0.35], [9.62, 4.53, 10.09], [4.88, 7.75, 4.18], [6.33, 9.39, 3.36], [6.01, 7.26, 8.9], [0.53, 7.03, 4.53], [5.48, 9.72, 8.87], [5.86, 5.95, 0.86], [9.48, 8.71, 0.92], [8.72, 2.38, 5.45], [1.03, 9.06, 3.09], [0.76, 1.05, 9.55], [6.27, 5.81, 3.36], [0.3, 2.69, 0.99], [5.08, 5.74, 5.58]], "P": [[9.93, 7.17, 2.42], [2.72, 7.81, 3.64], [10.2, 5.84, 8.41], [2.97, 1.42, 5.36], [8.95, 0.72, 0.04], [6.66, 6.57, 6.88], [3.05, 4.91, 6.25], [5.98, 0.05, 6.75], [1.42, 4.7, 0.92], [5.73, 3.8, 4.33], [4.01, 2.58, 1.47], [7.37, 3.24, 7.78], [2.92, 1.66, 8.44], [3.03, 8.49, 7.28], [8.77, 0.95, 3.56], [3.91, 9.5, 0.68], [4.46, 5.41, 9.45], [0.6, 9.14, 9.47], [9.92, 1.78, 7.21], [9.12, 8.71, 5.79]]}}, "density": {"method": "The volume that VASP's r²SCAN gave after the learned potential's quench.", "known_error": "Against 31 measured amorphous metals it was 3% high on average, and its root-mean-square error in a change was 9%.", "g_per_cm3": 8.13}}